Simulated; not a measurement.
{"formula": "ScHf4N5", "space_group": "R-3m", "property": "surface energy and work function", "of": {"face": "(1 0 -1 10)", "termination": "ScHf4N5, with ScHf4N5 at 2.26 Å beneath it as cut"}, "method": {"name": "r²SCAN on a slab", "program": "dft", "known_error": "In our r²SCAN tests, work functions were 0.2 eV too low on average and up to 0.7 (37 faces of 16 crystals), and five elements' mean surface energies within 21% of measurement; compounds' are untested."}, "notes": ["The surface stress is rough: in our test on one face of a metal, it went from 0.8 to 1.9 N/m with the mesh and the thickness.", "The cut breaks 27.4 Hf–Hf (3.20 to 3.21 Å), 15.7 Hf–N (2.24 to 2.26 Å), 7.8 Sc–Hf (3.19 Å), 3.9 Sc–N (2.27 Å) and 3.9 Sc–Sc (3.20 Å) bonds per nm², for the two new faces together.", "The slab is bare and stoichiometric. A learned potential (PET-OMat) chose its cut and starting positions, from which r²SCAN relaxed it. A reconstruction may have been missed, and no other thickness was tried.", "The values leave out spin–orbit coupling.", "The remaining notes are on the crystal's structure and ground state.", "Another structure of this formula, one from Alexandria in space group I4/m, lies 11 meV per atom below the crystal."], "values": {"surface_energy_J_per_m2": 1.64, "work_function_eV": 2.02, "tensile_surface_stress_averaged_over_directions_N_per_m": 4.1, "outer_atoms_move_out_from_slab_middle_A": {"N": 0.05, "Hf": -0.12, "Sc": -0.07}}, "structure": {"cell": {"a": 3.196, "c": 39.115}, "sites": [["Sc", "3a", 0, 0, 0], ["Hf", "6c", 0, 0, 0.2002], ["Hf", "6c", 0, 0, 0.3997], ["N", "3b", 0, 0, 0.5], ["N", "6c", 0, 0, 0.0998], ["N", "6c", 0, 0, 0.2995]], "relaxed_in": "r²SCAN", "starting_structure": "a calculated one, made by putting other elements into a structure from the Materials Project or the Crystallography Open Database and relaxing it with the learned potential PET-OMat", "slab": {"atoms": 50, "thickness_A": 11.3, "surface_cell": {"a": 3.2, "b": 15.97, "gamma": 90.0}}}, "ground_state": {"method": "r²SCAN", "program": "dft", "energy_above_hull_meV_per_atom": 22, "magnetic_order": "none"}, "run_times": {"this_property": ["The learned potential PET-OMat, first guess at the structure, which DFT may not use (10 atoms): 10 s on 4 vCPUs (AMD EPYC).", "The learned potential PET-OMat, screening and relaxations of candidate slabs, 3 runs (at most 112 atoms): from 19 s (1 face) to 3.6 min (14 faces) on 16 vCPUs (AMD EPYC), summing to 4.7 min.", "r²SCAN relaxation in a fixed cell (50 atoms, 36 k-points, cell with vacuum, 7 steps): 5 s on one H100 GPU.", "r²SCAN single point (50 atoms, 68 k-points, cell with vacuum): 5 s on one H100 GPU.", "r²SCAN single point (10 atoms, 1,972 k-points): 69 s on 16 vCPUs (AMD EPYC).", "r²SCAN relaxation in a fixed cell, 4 runs (cell with vacuum): from 11 s (10 atoms, 144 k-points, 6 steps) to 2.9 min (80 atoms, 18 k-points, 7 steps) on 16 vCPUs (AMD EPYC), summing to 5.4 min.", "r²SCAN single point (10 atoms, 289 k-points, cell with vacuum): 24 s on 4 vCPUs (Intel Xeon).", "r²SCAN single point, 7 runs: from 15 s (10 atoms, 1,445 k-points) to 2.5 min (80 atoms, 45 k-points, cell with vacuum) on 16 vCPUs (AMD EPYC), summing to 8.0 min.", "Together these used 5.2 vCPU-hours and 10 s of an H100.", "These runs were for 5 cuts of its faces together."]}}